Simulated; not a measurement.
{"formula": "Zr2TiTe4", "space_group": "C2/m", "property": "Bader charges", "method": {"name": "r²SCAN+rVV10, with Bader's analysis of the density", "program": "our DFT code", "known_error": "In our tests on over 100 crystals, our DFT code's and VASP's mean charges of an element differed by 0.01 e in the median, and by about 0.3 e at most, in perchlorates, where our DFT code's match a calculation with all the electrons."}, "notes": ["Sites are numbered by element in the order of the structure's list, and are given only where an element's atoms differ by 0.05 e or more.", "A Bader charge is not an oxidation state: in a salt it's usually smaller, and in an alloy it also counts how the atoms share the space.", "Our own script averages the atoms' charges, and gives any maximum of the density on a bond between two like atoms of a non-metal or metalloid to those atoms.", "Electrons between the atoms, as in an electride, count as an atom's unless the density has a maximum there.", "The values leave out spin–orbit coupling.", "The remaining notes are on the crystal's structure and ground state.", "r²SCAN+rVV10 can give a metal moments that are too large, or that the real one lacks, and can choose the wrong order."], "values": {"mean_charges_e": {"Zr": 1.54, "Ti": 1.29, "Te": -1.09}, "charges_of_unlike_sites_e": {"Te1": -1.06, "Te2": -1.13}, "mean_basin_volumes_Å3": {"Zr": 15.9, "Ti": 12.3, "Te": 35.1}}, "structure": {"cell": {"a": 15.135, "b": 3.891, "c": 7.023, "beta": 116.8}, "sites": [["Zr", "4i", 0.2517, 0, 0.2852], ["Ti", "2a", 0, 0, 0], ["Te", "4i", 0.1067, 0, 0.4434], ["Te", "4i", 0.3734, 0, 0.0432]], "relaxed_in": "r²SCAN+rVV10", "starting_structure": "a calculated one from the Alexandria database"}, "ground_state": {"method": "r²SCAN+rVV10", "program": "our DFT code", "energy_above_hull_meV_per_atom": 0, "magnetic_order": "antiferromagnetic"}, "run_times": {"this_property": ["Our DFT code, r²SCAN+rVV10 single point with Bader charges (14 atoms, 320 k-points, spin-polarised): 78 s on 16 vCPUs (AMD EPYC)."]}}